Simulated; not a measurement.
{"material": "amorphous B₀.₇Ca₀.₃O₁.₃₅ on GaN", "family": "amorphous insulators on GaN and silicon carbide", "design": {"channel": "GaN", "host": "B", "guest": "Ca", "share": 0.3, "nitrogen": 0}, "what": "one cell of amorphous B₀.₇Ca₀.₃O₁.₃₅", "formula": "Ca16B38O73", "method": "Quenched from the melt with the learned potential PET-MAD, which also gave the vibrations, and relaxed with its cell in r²SCAN (our DFT code). The gap with vibrations is from one snapshot, so its difference from the gap at rest is noisy. A gap is at Γ. It passes over one filled level for every 20 anions, and up to as many empty ones that are spread over fewer than ten atoms. The optical permittivity is from r²SCAN in VASP.", "check_against_measurements": {"summary": "Barriers for holes were compared with 18 photoemission values from three groups, mostly of simple oxides on GaN. A change of insulator within one group's values was 0.63 eV off, against 1.03 eV for predicting no change, but among the metal oxides alone it was hardly better than predicting no change. Barriers for electrons failed the same check (1.6 eV off, no better than no change), and oxynitrides, the interface's own dipole and the other properties are unchecked.", "properties": {"barrier for holes": {"bar": "missed, with an error in a change of 0.63 eV, where 0.5 was allowed and predicting no change gives 1.03", "least_change_taken_as_resolved": "0.65 eV"}}, "failed": {"barrier for electrons": "an error in a change of 1.63 eV, against a bar of 0.50 and 1.60 for predicting no change"}}, "known_limit": "Against 12 measured cases on GaN and SiC, ten of this method's conduction edges were within about 0.8 eV, as often high as low. MgO's was about 3 eV too low, and that of an oxide of Al and Ti 1.5 eV too high. So a change in the barrier for electrons between insulators was no better than predicting none.", "caveats": ["By our own rule, a cell is partly crystallised if its cations' strongest Bragg peak is over half a perfect crystal's. Glassy ones have 0.15 to 0.4 of it, and some lie between.", "The hybrid's gaps of these glasses can miss those of real films by about 2 eV either way. Silica's is 9.9 eV against a measured 8.9 (Afanas'ev and Stesmans, 2000), and MgO's barriers on GaN are 2.3 eV for holes and 0.1 for electrons, against a measured 1.2 and 2.8 (Supardan and colleagues, 2019)."], "quench_ps": 14.7, "partly_crystallised": false, "density_g_cm3": 1.945, "optical_permittivity_zz": 2.167, "gap_ev": {"r2scan": 4.719, "hse06": 5.676, "dielectric_dependent_pbe0": 8.402, "dielectric_dependent_pbe0_with_vibrations": 8.383}, "cations": {"B": {"anions_around": 2.868, "median_bond_angstrom": 1.367}, "Ca": {"anions_around": 5.938, "median_bond_angstrom": 2.358}}, "largest_force_left_ev_angstrom": 0.02, "structure_from_learned_potential": {"lattice_angstrom": [[12.39, 0.0, 0.0], [0.0, 12.39, 0.0], [0.0, 0.0, 12.39]], "sites_fractional": [["Ca", 0.9703, 0.2991, 0.0445], ["O", 0.3514, 0.8396, 0.7766], ["O", 0.0964, 0.9954, 0.573], ["O", 0.6411, 0.8652, 0.0122], ["O", 0.5218, 0.6952, 0.7251], ["O", 0.3906, 0.4971, 0.1743], ["O", 0.1397, 0.2941, 0.5521], ["B", 0.3257, 0.4979, 0.4525], ["O", 0.0053, 0.1947, 0.7184], ["Ca", 0.3484, 0.6215, 0.0491], ["O", 0.6799, 0.6505, 0.1845], ["O", 0.5284, 0.9155, 0.7899], ["O", 0.5258, 0.7607, 0.2003], ["O", 0.2948, 0.161, 0.1983], ["B", 0.7946, 0.9598, 0.4922], ["O", 0.5732, 0.2071, 0.9163], ["B", 0.9567, 0.7571, 0.4438], ["B", 0.3132, 0.2196, 0.1057], ["Ca", 0.5943, 0.0257, 0.9284], ["Ca", 0.5479, 0.4953, 0.2856], ["O", 0.9305, 0.4381, 0.3403], ["B", 0.1706, 0.0014, 0.6545], ["Ca", 0.9158, 0.0323, 0.0107], ["B", 0.9721, 0.1451, 0.809], ["B", 0.0483, 0.1885, 0.2197], ["Ca", 0.6546, 0.8393, 0.665], ["B", 0.6525, 0.1815, 0.1318], ["Ca", 0.5485, 0.7573, 0.9015], ["O", 0.4636, 0.9978, 0.3877], ["B", 0.3671, 0.8539, 0.5533], ["B", 0.7066, 0.4584, 0.4523], ["B", 0.8231, 0.0041, 0.8007], ["Ca", 0.9752, 0.7538, 0.0255], ["O", 0.713, 0.5374, 0.3791], ["Ca", 0.156, 0.8291, 0.4998], ["Ca", 0.1777, 0.25, 0.7228], ["B", 0.3906, 0.8838, 0.0552], ["O", 0.2012, 0.8766, 0.8861], ["O", 0.3964, 0.9868, 0.0047], ["O", 0.3321, 0.1672, 0.0118], ["B", 0.5307, 0.0702, 0.3399], ["O", 0.4291, 0.4513, 0.4567], ["B", 0.8803, 0.3701, 0.4136], ["O", 0.321, 0.758, 0.5631], ["Ca", 0.695, 0.5352, 0.0144], ["O", 0.6681, 0.072, 0.1149], ["B", 0.5579, 0.6452, 0.6337], ["O", 0.7207, 0.8884, 0.4891], ["O", 0.4971, 0.6457, 0.3793], ["O", 0.1242, 0.1401, 0.2899], ["B", 0.3813, 0.3908, 0.1776], ["B", 0.0207, 0.3495, 0.3395], ["O", 0.4918, 0.5531, 0.6062], ["B", 0.5122, 0.484, 0.5219], ["B", 0.2315, 0.1234, 0.2812], ["O", 0.9244, 0.7652, 0.8316], ["O", 0.2462, 0.4482, 0.5079], ["O", 0.056, 0.913, 0.0044], ["O", 0.711, 0.9025, 0.1878], ["B", 0.3932, 0.6592, 0.3581], ["O", 0.2917, 0.3647, 0.8123], ["O", 0.6105, 0.4374, 0.5055], ["B", 0.5997, 0.3045, 0.9141], ["B", 0.1509, 0.9384, 0.9647], ["O", 0.5525, 0.2181, 0.1598], ["O", 0.8694, 0.0273, 0.4958], ["O", 0.7659, 0.0423, 0.8829], ["O", 0.6358, 0.6827, 0.5698], ["B", 0.3296, 0.4489, 0.8514], ["B", 0.4986, 0.2423, 0.2525], ["Ca", 0.3462, 0.6448, 0.7034], ["O", 0.0393, 0.7681, 0.3608], ["O", 0.3914, 0.7917, 0.0019], ["O", 0.6635, 0.4173, 0.1747], ["O", 0.8742, 0.5948, 0.9783], ["B", 0.1652, 0.6557, 0.8818], ["O", 0.365, 0.5405, 0.8815], ["O", 0.1802, 0.6553, 0.7814], ["B", 0.1645, 0.3715, 0.482], ["O", 0.5014, 0.1769, 0.3405], ["B", 0.7305, 0.8718, 0.0743], ["O", 0.0098, 0.4481, 0.94], ["O", 0.3213, 0.3299, 0.1066], ["B", 0.3549, 0.0001, 0.4064], ["O", 0.937, 0.0334, 0.7973], ["O", 0.155, 0.6566, 0.9834], ["O", 0.3181, 0.9221, 0.4762], ["Ca", 0.6681, 0.7232, 0.3911], ["O", 0.6266, 0.4026, 0.9141], ["B", 0.7431, 0.3584, 0.1317], ["O", 0.7868, 0.3821, 0.4692], ["O", 0.9488, 0.2831, 0.4182], ["B", 0.5863, 0.6858, 0.1406], ["O", 0.4477, 0.8974, 0.618], ["O", 0.2066, 0.029, 0.0002], ["B", 0.9416, 0.5199, 0.9578], ["O", 0.9744, 0.183, 0.9106], ["O", 0.7954, 0.9327, 0.7219], ["O", 0.7398, 0.2453, 0.1176], ["O", 0.8729, 0.7197, 0.3755], ["O", 0.9545, 0.6833, 0.1973], ["O", 0.279, 0.0634, 0.3613], ["O", 0.4403, 0.3355, 0.2586], ["O", 0.5459, 0.6396, 0.0479], ["O", 0.2253, 0.0802, 0.6989], ["B", 0.3113, 0.0578, 0.0044], ["B", 0.4238, 0.7963, 0.2196], ["O", 0.7248, 0.7226, 0.8297], ["B", 0.4433, 0.8874, 0.7304], ["B", 0.6664, 0.999, 0.2016], ["O", 0.8339, 0.8622, 0.0455], ["B", 0.2452, 0.8721, 0.7878], ["O", 0.311, 0.5921, 0.3973], ["O", 0.9993, 0.1388, 0.1394], ["O", 0.0275, 0.2985, 0.2351], ["Ca", 0.0067, 0.1551, 0.5384], ["O", 0.1189, 0.386, 0.3819], ["O", 0.3856, 0.8873, 0.168], ["Ca", 0.972, 0.8856, 0.6903], ["O", 0.9744, 0.7767, 0.5449], ["Ca", 0.8275, 0.5459, 0.2326], ["B", 0.9582, 0.7231, 0.2935], ["O", 0.182, 0.8903, 0.6973], ["O", 0.625, 0.0333, 0.2985], ["B", 0.8239, 0.7461, 0.8336], ["O", 0.3557, 0.7418, 0.2885], ["O", 0.8324, 0.41, 0.095]]}, "structure_after_r2scan": {"lattice_angstrom": [[11.815, 0.167, 0.09], [0.167, 12.775, -0.021], [0.09, -0.021, 12.561]], "sites_fractional": [["Ca", 0.9512, 0.2754, 0.0362], ["O", 0.3385, 0.9303, 0.7943], ["O", 0.1083, 0.0326, 0.5343], ["O", 0.6212, 0.8574, 0.0299], ["O", 0.5112, 0.7061, 0.7283], ["O", 0.3897, 0.4874, 0.1481], ["O", 0.1132, 0.3082, 0.5492], ["B", 0.3236, 0.4989, 0.4599], ["O", 0.9825, 0.1963, 0.721], ["Ca", 0.3442, 0.6132, 0.0274], ["O", 0.6606, 0.6122, 0.1547], ["O", 0.5374, 0.9245, 0.7995], ["O", 0.4748, 0.6871, 0.1775], ["O", 0.3149, 0.1663, 0.2003], ["B", 0.7791, 0.9683, 0.4884], ["O", 0.5847, 0.1974, 0.9269], ["B", 0.9728, 0.765, 0.4603], ["B", 0.3284, 0.21, 0.1012], ["Ca", 0.589, 0.0214, 0.945], ["Ca", 0.5456, 0.5045, 0.2778], ["O", 0.9426, 0.424, 0.316], ["B", 0.1697, 0.0334, 0.6235], ["Ca", 0.8955, 0.0188, 0.0227], ["B", 0.9539, 0.1323, 0.8019], ["B", 0.0524, 0.1719, 0.2045], ["Ca", 0.65, 0.8486, 0.6609], ["B", 0.6644, 0.1743, 0.1334], ["Ca", 0.5501, 0.7634, 0.8978], ["O", 0.49, 0.0373, 0.4123], ["B", 0.377, 0.8751, 0.5609], ["B", 0.7173, 0.4671, 0.4446], ["B", 0.8235, 0.9766, 0.8014], ["Ca", 0.9746, 0.7512, 0.0529], ["O", 0.7227, 0.5442, 0.3724], ["Ca", 0.1648, 0.8703, 0.4751], ["Ca", 0.1562, 0.2636, 0.7151], ["B", 0.3895, 0.8673, 0.0591], ["O", 0.1452, 0.927, 0.8458], ["O", 0.4049, 0.974, 0.0284], ["O", 0.3323, 0.1476, 0.0133], ["B", 0.5563, 0.1024, 0.3547], ["O", 0.4342, 0.4577, 0.4658], ["B", 0.887, 0.3633, 0.3902], ["O", 0.33, 0.7824, 0.5648], ["Ca", 0.7063, 0.5302, 0.9775], ["O", 0.6873, 0.0665, 0.12], ["B", 0.5572, 0.6529, 0.6429], ["O", 0.7164, 0.8885, 0.4894], ["O", 0.5029, 0.6478, 0.3948], ["O", 0.1321, 0.1202, 0.2685], ["B", 0.3894, 0.3845, 0.1591], ["B", 0.0319, 0.3308, 0.3172], ["O", 0.4901, 0.5667, 0.6094], ["B", 0.5186, 0.4992, 0.5258], ["B", 0.246, 0.1206, 0.2739], ["O", 0.9331, 0.7432, 0.8594], ["O", 0.2372, 0.4429, 0.4969], ["O", 0.0465, 0.9042, 0.0064], ["O", 0.683, 0.901, 0.2045], ["B", 0.3924, 0.6652, 0.3831], ["O", 0.2809, 0.3679, 0.7984], ["O", 0.6255, 0.4599, 0.5129], ["B", 0.6005, 0.2936, 0.9194], ["B", 0.1341, 0.9438, 0.9561], ["O", 0.5577, 0.2069, 0.1622], ["O", 0.84, 0.0461, 0.4925], ["O", 0.7645, 0.0099, 0.8871], ["O", 0.6468, 0.6858, 0.5873], ["B", 0.3104, 0.4557, 0.8277], ["B", 0.5148, 0.2549, 0.2532], ["Ca", 0.3315, 0.6581, 0.689], ["O", 0.0444, 0.7767, 0.366], ["O", 0.3774, 0.7897, 0.9907], ["O", 0.678, 0.3865, 0.2201], ["O", 0.9067, 0.5818, 0.0149], ["B", 0.1536, 0.6878, 0.8741], ["O", 0.3367, 0.549, 0.8505], ["O", 0.1638, 0.7081, 0.776], ["B", 0.1577, 0.3655, 0.4715], ["O", 0.5278, 0.2067, 0.3495], ["B", 0.7102, 0.8638, 0.0948], ["O", 0.0314, 0.4262, 0.9624], ["O", 0.3417, 0.3151, 0.0892], ["B", 0.377, 0.0209, 0.4146], ["O", 0.9248, 0.0268, 0.77], ["O", 0.1497, 0.6679, 0.9725], ["O", 0.3416, 0.9409, 0.4784], ["Ca", 0.6798, 0.7154, 0.4164], ["O", 0.6186, 0.3901, 0.915], ["B", 0.7419, 0.3491, 0.1408], ["O", 0.7966, 0.3862, 0.4544], ["O", 0.9498, 0.2716, 0.3919], ["B", 0.5638, 0.6472, 0.1099], ["O", 0.4535, 0.9153, 0.6325], ["O", 0.2085, 0.0081, 0.0047], ["B", 0.9717, 0.5046, 0.9883], ["O", 0.9544, 0.1549, 0.9072], ["O", 0.805, 0.8887, 0.7416], ["O", 0.7502, 0.2395, 0.1142], ["O", 0.8828, 0.7151, 0.4099], ["O", 0.944, 0.6823, 0.2225], ["O", 0.2949, 0.0675, 0.357], ["O", 0.4474, 0.3429, 0.2483], ["O", 0.539, 0.6239, 0.0074], ["O", 0.2183, 0.1054, 0.6811], ["B", 0.3143, 0.0415, 0.0141], ["B", 0.406, 0.7649, 0.2216], ["O", 0.7329, 0.6806, 0.863], ["B", 0.4423, 0.9252, 0.743], ["B", 0.671, 0.0046, 0.2126], ["O", 0.8204, 0.8518, 0.0717], ["B", 0.2276, 0.9335, 0.7685], ["O", 0.3079, 0.5999, 0.4234], ["O", 0.9898, 0.1248, 0.1335], ["O", 0.0408, 0.2814, 0.2142], ["Ca", 0.9794, 0.1665, 0.5386], ["O", 0.1343, 0.358, 0.3643], ["O", 0.3826, 0.8562, 0.1697], ["Ca", 0.9998, 0.8557, 0.7253], ["O", 0.0003, 0.7951, 0.5549], ["Ca", 0.8296, 0.5347, 0.2163], ["B", 0.9569, 0.7206, 0.3169], ["O", 0.1851, 0.9248, 0.6663], ["O", 0.6501, 0.0597, 0.3049], ["B", 0.8305, 0.7188, 0.8578], ["O", 0.352, 0.7464, 0.3169], ["O", 0.8127, 0.4076, 0.08]]}, "run_times": ["r²SCAN and HSE06 on the channel's crystal in our DFT code (4 atoms): 11 s on 16 vCPUs (Intel Xeon).", "melt, quench and vibrations of the glass with PET-MAD, 6 runs (127 atoms): 3,410 to 4,682 s each on 4 vCPUs (AMD EPYC).", "r²SCAN relaxation of the glass in our DFT code, 6 runs (127 atoms): 253 to 1,077 s each on 16 vCPUs (AMD EPYC, Intel Xeon).", "levels of the glass in our DFT code, once with HSE06 and twice with dielectric-dependent PBE0, 6 runs (127 atoms): 277 to 637 s each on 16 vCPUs (AMD EPYC, Intel Xeon).", "melt and quench of the insulator on the channel with PET-MAD, 10 runs (311 atoms): 956 to 3,292 s each on 16 vCPUs (AMD EPYC, Intel Xeon).", "r²SCAN relaxation of the stack in our DFT code, 10 runs (401 atoms): 526 to 1,733 s each on 16 vCPUs (AMD EPYC, Intel Xeon)."]}